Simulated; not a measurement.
{"property": "adsorption energy", "adsorbate": "AlMe2(OiPr)", "adsorbate_name": "isopropoxodimethylaluminium", "adsorbate_formula": "C5H13AlO", "surface": "θ-TaN(0001), with a full layer of NH in the places of the next N", "series": ["Adsorption of compounds of Al on θ-TaN(0001), with a full layer of NH in the places of the next N, changing the ligands", "Adsorption of AlMe2(OiPr) on NHx-ended nitrides, changing the nitride"], "definition": "The energy of the slab with one adsorbate, less those of the relaxed clean slab and the free adsorbate, so that a negative one means binding. It has no zero-point, thermal or spin–orbit term.", "method": "Plane-wave PAW DFT, with a dipole correction and Gaussian smearing of 0.2 eV, extrapolated to none. r²SCAN+rVV10 relaxed the slabs at a cutoff of 570 eV with a shifted 2×2 mesh, and their energies are single points with a shifted 3×3 mesh. rev-vdW-DF2 and vdW-DF2 each relaxed the lowest structure and its references again, with no search of its own (so a looser form may be lower in it) and with the slab scaled to its own lattice, at 510 eV (570 for vdW-DF2). The free adsorbate is in a box, at Γ with 0.01 eV of smearing, relaxed from a conformer that the learned potential OrbMol chose. The DFT code's cutoffs are the middle of a smooth edge, and its single points have its search for lower electronic states. The slab's runs have no spin.", "slab": "The slab was cut from the bulk crystal, with 7 atomic layers, and Ta outermost on both sides. The lowest 3 are held at the bulk's places. Its cell has 48 Ta, 48 N and 12 H, and one adsorbate on one side, which is 1.12 per nm².", "search": "The learned potential PET-MAD with D3 and another learned potential proposed poses from 240 starts and 48 further moves. DFT took a few steps in 10 trials, and went on to relax 5. The search was for the whole molecule, and didn't look for its reactions, whose products may lie much lower. Starts were put in contact, so a barrier may lie between the gas and a structure here.", "known_errors": "This sort of face wasn't checked against measurements. On others r²SCAN+rVV10 mostly bound small adsorbates too strongly, with mean errors of 23% for atoms, radicals and CO on bare metals, 31% for other molecules there and 41% on bare conducting compounds. Against the RPA on its own structures, on Cu, Ru, Mo and TiN, r²SCAN+rVV10 bound molecules more strongly by 0.42 eV on average (44%, in 38 cases), and atoms and radicals by 0.45 eV (12%, in 17). rev-vdW-DF2 did so by 21% and 13%. In 70 random cases, two searches that were at least as thorough as this one differed by over 0.05 eV in five (by up to 1.2 eV, or about 50%), and in a sixth only one of them found a minimum with the molecule whole. So a lower structure is missed in a few per cent or more. In 25 cases, 1.3 to 2 times the area moved the energy by 0.02 eV on average (1%), and 0.19 at most. On ten metallic faces two more held layers moved CO's and O's energies by 0.06 eV on average (2%), and by 0.13 at most.", "notes": ["θ-TaN has the structure of WC, and isn't the usual hexagonal phase, ε. Barrier films are mostly cubic or amorphous. The full, ordered layer is an idealised ending.", "The energies count from a single molecule, but its vapour can be largely dimers or larger clusters, from which it would bind less strongly."], "adsorption_energy_eV": {"r²SCAN+rVV10": -1.27, "rev-vdW-DF2": -1.0, "vdW-DF2": -0.67}, "agreement": "The 3 functionals agree on the sign. They span 0.60 eV, or 47% of r²SCAN+rVV10's value.", "log10_of_the_desorption_rate_per_s": {"about": "Only an estimate, which takes the binding energy for the barrier. Its prefactor of 1e16 per second is assumed, and could be off by two or three powers of ten. Each 0.1 eV of error in the energy is about another, and r²SCAN+rVV10 mostly binds too strongly, so the true rate is probably higher, and may lie outside the range. A reaction may come first.", "150 °C": {"r²SCAN+rVV10": 1, "range_over_the_functionals": [1, 8]}, "300 °C": {"r²SCAN+rVV10": 5, "range_over_the_functionals": [5, 10]}}, "in_r²SCAN+rVV10": {"geometry": {"about": "A bond here is a distance within 0.4 Å of the sum of two covalent radii, or 0.3 Å with H.", "binding": "Its Al is bonded to 1 N of the surface. It accepts 1 hydrogen bond. Within the slab 1 Ta–H bond formed.", "bonds_to_the_surface": {"adsorbate Al (which had bonds to 2 C and 1 O) to surface N (which had bonds to 1 H and 3 Ta)": {"ang": [2.0], "bond_index_ICOBI": [0.5]}}, "hydrogen_bonds_ang": [{"surface N–H···O": 1.77}], "height_of_its_lowest_Al_over_the_outermost_N_ang": 2.13, "its_most_changed_bonds_free_and_adsorbed_ang": {"Al–O": [[1.698, 1.768]], "Al–C": [[1.94, 1.997], [1.949, 1.985]]}, "angles_free_and_adsorbed_deg": {"at its bonded Al": [[116.4, 118.4, 125.2], [107.2, 109.9, 111.5]]}, "largest_move_in_the_slab_but_for_H_ang": {"N": 0.21}, "shortest_distance_to_its_periodic_images_ang": 3.68}, "parts_of_the_energy_eV": {"straining_the_slab": 0.9, "straining_the_adsorbate": 1.02, "between_its_periodic_images_without_the_slab": -0.02, "joining_the_two_in_those_shapes": -3.17}, "rVV10's_term_within_the_whole_eV": -0.62, "bader_charges_e": {"net_on_the_adsorbate's_atoms": 0.04, "at_its_closest_bonds_before_and_after": {"adsorbate Al (which had bonds to 2 C and 1 O)": [2.4, 2.46], "surface N (which had bonds to 1 H and 3 Ta)": [-1.43, -1.64]}}, "dipole_of_the_free_adsorbate_debye": 0.88, "work_function_clean_and_covered_eV": [2.97, 4.17], "other_relaxed_structures": [{"binding": "Its Al is bonded to 1 N of the surface. It accepts 2 hydrogen bonds. Within the slab 1 Ta–H bond formed.", "closest_bonds": ["adsorbate Al (which had bonds to 2 C and 1 O) to surface N (which had bonds to 1 H and 3 Ta), 2.00 Å"], "energy_from_the_same_zero_eV": -1.27}, {"binding": "Its Al is bonded to 1 N of the surface. It accepts 2 hydrogen bonds. Within the slab 1 Ta–H bond formed.", "closest_bonds": ["adsorbate Al (which had bonds to 2 C and 1 O) to surface N (which had bonds to 1 H and 3 Ta), 2.00 Å"], "energy_from_the_same_zero_eV": -1.24}], "structure": {"about": "In Å, from the slab's nearest atom, with z along the outward normal.", "cell_ang": [[10.15, 0.0, 0.0], [-5.075, 8.79, 0.0], [0.0, 0.0, 35.0]], "adsorbate": ["Al -2.08 1.67 1.15", "C -3.56 0.62 2.00", "H -3.40 0.59 3.08", "H -3.65 -0.42 1.68", "H -4.55 1.08 1.86", "C -2.00 3.49 1.94", "H -2.93 4.07 1.93", "H -1.19 4.13 1.59", "H -1.79 3.31 3.01", "C 1.50 0.64 2.68", "C 0.00 0.38 2.63", "C -0.30 -1.11 2.72", "O -0.51 0.91 1.43", "H 1.94 0.29 3.62", "H 1.70 1.71 2.59", "H 1.99 0.12 1.85", "H -0.47 0.88 3.49", "H -1.38 -1.29 2.67", "H 0.17 -1.62 1.87", "H 0.09 -1.55 3.64"], "nearest_atoms_of_the_slab": ["H 0.00 0.00 0.00", "H -2.47 4.24 0.00", "N -2.45 1.36 -0.78", "H -3.07 0.63 -0.36", "H -5.07 -0.20 0.03", "H 2.57 1.29 0.02", "H 0.15 2.68 0.02", "H 0.07 -3.09 0.02", "H -2.44 -1.66 0.03", "H 0.05 5.68 0.03", "H -5.03 2.76 0.04", "H 2.59 -1.65 0.02", "N 0.08 -0.19 -1.01", "N -2.48 4.24 -1.01", "N -5.02 -0.19 -0.98", "N 0.07 2.75 -0.99", "N 2.59 1.29 -0.99", "N -2.48 -1.65 -0.98", "N 0.06 -3.12 -0.99", "N 0.06 5.68 -0.99", "N -5.03 2.75 -0.98", "N 2.60 -1.65 -0.99", "Ta -0.81 1.27 -2.21", "H 2.59 4.20 0.03", "Ta -3.33 2.74 -2.20", "Ta -0.79 4.20 -2.21"]}}, "as_the_other_functionals_relaxed_it": {"rev-vdW-DF2": {"lattice_longer_by_percent": 0.3, "bond_from_its_Al_to_N_ang": 2.02}, "vdW-DF2": {"lattice_longer_by_percent": 2.7, "bond_from_its_Al_to_N_ang": 2.07}}, "orbital_levels_from_the_vacuum_eV": {"about": "An empty level within 1.2 eV of the vacuum is left out.", "r²SCAN+rVV10": {"free_adsorbate": {"highest_filled": -6.43}}}, "runs_below": "They are those on the slab with its adsorbate, and any that ran out of memory. The references' had like inputs, and are left out with their warnings. The first steps were stopped after six on purpose, which the DFT code can call a failure.", "run_times": ["run in the DFT code that needed more memory, 3 runs: 39 to 1,816 s each on 8 vCPUs (AMD EPYC, Intel Xeon).", "relaxations with a learned potential, and not DFT (128 atoms): 36 s on one shared H100.", "search for poses with the learned potential PET-MAD-S 1.6.0 and D3 (128 atoms): 1,253 s on 16 vCPUs (AMD EPYC).", "r²SCAN+rVV10 first steps from several poses in the DFT code, 3 runs (128 atoms): 1,487 to 3,757 s each on 8 vCPUs (AMD EPYC, Intel Xeon).", "r²SCAN+rVV10 relaxation, 5 runs (128 atoms): 278 to 2,175 s each on 8 vCPUs (AMD EPYC, Intel Xeon).", "r²SCAN+rVV10 single point (128 atoms): 958 s on 16 vCPUs (Intel Xeon).", "r²SCAN+rVV10 single point, 3 runs (128 atoms): 986 to 1,766 s each on 8 vCPUs (AMD EPYC, Intel Xeon).", "rev-vdW-DF2 relaxation (128 atoms): 1,085 s on 8 vCPUs (AMD EPYC).", "rev-vdW-DF2 single point (128 atoms): 224 s on 8 vCPUs (Intel Xeon).", "vdW-DF2 relaxation (128 atoms): 2,100 s on 8 vCPUs (Intel Xeon).", "vdW-DF2 single point (128 atoms): 225 s on 16 vCPUs (Intel Xeon)."]}